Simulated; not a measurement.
{"material": "monolayer phosphorene on TaN(110)", "family": "contacts to monolayer semiconductors", "design": {"channel": "phosphorene", "contact": "TaN", "face": "(110)"}, "system": "monolayer phosphorene on TaN(110)", "channel": "phosphorene", "contact": "TaN", "contact_structure": "rock salt", "contact_face": "(110)", "method": "One unstrained sheet on a slab of the contact, relaxed in r²SCAN+rVV10 by our DFT code, with 0.1 eV of Gaussian smearing, from a structure that the learned potential PET-MAD had chosen and relaxed. The free sheet's HSE06 band edges, with spin–orbit shifts from r²SCAN in VASP, are placed by the electrostatic potential at the sheet's innermost atoms. The values are the cells' weighted mean.", "check_against_measurements": {"summary": "Against published spectra of 18 monolayers on clean conductors (such as those of Bruix et al.), hole barriers were 0.20 eV off (root mean square, and 0.64 at worst), and the change from one channel to another 0.13 eV off, while three monolayer transistors' electron barriers (Xing et al. and Liu et al.) were 0.16 to 0.63 eV under the calculated ones. The change from one contact to another is much less sure: in those spectra it was 0.23 eV off, no better than predicting no change (0.20), and in devices, mostly of thicker flakes that were calculated as one sheet, it was 0.34 eV off against 0.42, a gain that rests on one laboratory's series, with only 5 of 14 large calculated changes measured at half their size or more. One more measured contact gave no result, as its relaxation didn't settle. A later comparison, with one spectrum each of MoSSe, WSSe, PtTe₂, phosphorene, arsenene and PbI₂ (such as that of Sakano et al.), was worse: their hole barriers were 0.38 eV off (0.73 for phosphorene), and a change of channel 0.41 eV, against 0.73 for predicting none. Beyond those, only the dichalcogenides of Mo and W, PtSe₂, InSe and GaSe were compared. The other properties, the metallic compounds and most of the other contacts weren't.", "properties": {"electron barrier": {"bar": "missed, with an error of 0.23 eV in a change of contact in spectra, against 0.20 for predicting no change, though it met the bar in devices and, over all the spectra, for a change of channel", "least_change_taken_as_resolved": "0.45 eV"}, "hole barrier": {"bar": "missed, with an error of 0.23 eV in a change of contact in spectra, against 0.20 for predicting no change, though it met the bar in devices and, over all the spectra, for a change of channel", "least_change_taken_as_resolved": "0.45 eV"}}, "failed": {"a barrier's change between two contacts, against spectra": "an error in a change of 0.23 eV, against a bar of 0.40 and 0.20 for predicting no change, though it beat that against devices"}}, "limits": "This is an ideal, clean and static contact to an undoped sheet, unlike a metal that is evaporated straight onto one. The free sheet's edges are moved rigidly, which leaves out the contact's screening of the gap and the mixing of their states. Barriers read from transistors can be far lower. Only pure Fe, Co and Ni have spin, and no charge density wave is looked for, though a contact's free top layer can relax into one. The sheet can shift one thin slab's work function by up to about 0.3 eV.", "caution": "Some of these results are doubtful; see the notes after them.", "definitions": "The electron barrier is the sheet's conduction edge less the Fermi level, and the hole barrier the Fermi level less its valence edge. The spacing is between the two facing planes of atoms. The work of separation parts the two without letting either relax.", "free_sheet": {"structure": "black phosphorus", "lattice_A": [3.287, 4.587], "ionisation_energy_eV": 5.432, "electron_affinity_eV": 3.915}, "values": {"electron_barrier_eV": 0.598, "hole_barrier_eV": 0.919, "work_function_of_slab_underside_eV": 4.354, "vacuum_level_change_on_adding_sheet_eV": 0.203, "rigid_work_of_separation_J_per_m2": 2.602, "spacing_between_outer_planes_A": 2.413}, "cells": [{"contact_thickness": "6 planes", "contact_strains": [-0.0011, -0.0143], "area_A2": 120.59, "weight": 0.5, "values": {"electron_barrier_eV": 0.601, "hole_barrier_eV": 0.916, "work_function_of_slab_underside_eV": 4.15, "vacuum_level_change_on_adding_sheet_eV": 0.413, "rigid_work_of_separation_J_per_m2": 2.575, "spacing_between_outer_planes_A": 2.415}, "largest_force_eV_per_A": 0.037, "structure_from_learned_potential": {"cell_A": [[0.0, 9.173, 0.0], [-13.147, 0.0, 0.0], [0.0, 0.0, 26.713]], "symbols": ["P", "P", "P", "P", "P", "P", "P", "P", "P", "P", "P", "P", "P", "P", "P", "P", "P", "P", "P", "P", "P", "P", "P", "P", "P", "P", "P", "P", "P", "P", "P", "P", "Ta", "Ta", "Ta", "Ta", "Ta", "Ta", "Ta", "Ta", "Ta", "N", "N", "N", "N", "N", "N", "N", "N", "N", "Ta", "Ta", "Ta", "Ta", "Ta", "Ta", "Ta", "Ta", "Ta", "N", "N", "N", "N", "N", "N", "N", "N", "N", "Ta", "Ta", "Ta", "Ta", "Ta", "Ta", "Ta", "Ta", "Ta", "N", "N", "N", "N", "N", "N", "N", "N", "N", "Ta", "Ta", "Ta", "Ta", "Ta", "Ta", "Ta", "Ta", "Ta", "N", "N", "N", "N", "N", "N", "N", "N", "N", "Ta", "Ta", "Ta", "Ta", "Ta", "Ta", "Ta", "Ta", "Ta", "N", "N", "N", "N", "N", "N", "N", "N", "N", "Ta", "Ta", "Ta", "Ta", "Ta", "Ta", "Ta", "Ta", "Ta", "N", "N", "N", "N", "N", "N", "N", "N", "N"], "positions_A": [[-22.255, 4.981, 19.472], [-20.58, 6.383, 19.27], [-20.41, 6.904, 17.063], [-22.381, 9.127, 17.307], [-22.373, 9.73, 19.405], [-20.672, 11.111, 19.412], [-20.605, 11.979, 17.308], [-22.336, 13.438, 17.365], [-18.957, 4.945, 19.713], [-17.325, 6.386, 19.401], [-17.535, 7.4, 17.167], [-19.206, 8.801, 17.426], [-19.117, 9.538, 19.563], [-17.388, 10.89, 19.411], [-17.466, 11.911, 17.323], [-18.977, 13.426, 17.603], [-15.724, 4.946, 19.406], [-14.041, 6.348, 19.603], [-14.035, 7.057, 17.52], [-15.622, 8.521, 17.248], [-15.74, 9.496, 19.372], [-14.095, 10.936, 19.58], [-14.035, 11.702, 17.462], [-15.648, 13.135, 17.21], [-12.349, 4.973, 19.263], [-10.73, 6.466, 19.42], [-10.512, 7.319, 17.367], [-12.412, 8.587, 17.254], [-12.391, 9.551, 19.356], [-10.894, 11.161, 19.46], [-10.76, 11.793, 17.317], [-12.475, 13.318, 17.118], [-2.916, 8.124, 14.758], [-1.539, 4.222, 14.798], [0.12, -0.113, 14.833], [-5.771, 6.963, 14.865], [-4.392, 3.056, 14.758], [-9.048, 6.041, 15.472], [-7.356, 2.129, 14.817], [-11.791, 5.149, 14.835], [-10.212, 1.114, 15.273], [-2.201, 6.159, 14.89], [-0.712, 2.016, 14.743], [-12.439, 7.084, 14.966], [-5.099, 5.046, 14.9], [-3.661, 0.995, 14.8], [-8.078, 4.284, 14.845], [-6.594, -0.024, 14.751], [-10.948, 3.026, 14.712], [-9.475, 8.056, 14.742], [-2.181, 1.51, 13.5], [-0.714, 6.622, 13.456], [-12.423, 2.503, 13.446], [-5.151, 0.529, 13.494], [-3.658, 5.603, 13.471], [-8.065, 8.66, 13.494], [-6.594, 4.557, 13.476], [-10.986, 7.586, 13.466], [-9.428, 3.538, 13.471], [-1.433, 8.677, 13.236], [0.011, 4.548, 13.214], [-11.636, 0.503, 13.303], [-4.425, 7.654, 13.224], [-2.892, 3.554, 13.235], [-7.256, 6.648, 13.231], [-5.852, 2.528, 13.235], [-10.196, 5.579, 13.287], [-8.839, 1.468, 13.339], [-1.461, 4.077, 11.6], [0.0, 0.0, 11.6], [-11.686, 5.096, 11.6], [-4.382, 3.058, 11.6], [-2.922, 8.154, 11.6], [-7.304, 2.038, 11.6], [-5.843, 7.135, 11.6], [-10.225, 1.019, 11.6], [-8.764, 6.115, 11.6], [-0.73, 2.038, 11.865], [-12.416, 7.135, 11.865], [-10.956, 3.058, 11.865], [-3.652, 1.019, 11.865], [-2.191, 6.115, 11.865], [-6.573, 0.0, 11.865], [-5.113, 5.096, 11.865], [-9.495, 8.154, 11.865], [-8.034, 4.077, 11.865], [-0.73, 6.625, 10.306], [-12.416, 2.548, 10.306], [-10.956, 7.644, 10.306], [-3.652, 5.606, 10.306], [-2.191, 1.529, 10.306], [-6.573, 4.586, 10.306], [-5.113, 0.51, 10.306], [-9.495, 3.567, 10.306], [-8.034, 8.664, 10.306], [-13.147, 4.586, 10.019], [-11.686, 0.51, 10.019], [-10.225, 5.606, 10.019], [-2.922, 3.567, 10.019], [-1.461, 8.664, 10.019], [-5.843, 2.548, 10.019], [-4.382, 7.644, 10.019], [-8.764, 1.529, 10.019], [-7.304, 6.625, 10.019], [0.0, 9.173, 8.423], [-11.686, 5.096, 8.423], [-10.225, 1.019, 8.423], [-2.922, 8.154, 8.423], [-1.461, 4.077, 8.423], [-5.843, 7.135, 8.423], [-4.382, 3.058, 8.423], [-8.764, 6.115, 8.423], [-7.304, 2.038, 8.423], [-12.416, 7.135, 8.685], [-10.956, 3.058, 8.685], [-9.495, 8.154, 8.685], [-2.191, 6.115, 8.685], [-0.73, 2.038, 8.685], [-5.113, 5.096, 8.685], [-3.652, 1.019, 8.685], [-8.034, 4.077, 8.685], [-6.573, 0.0, 8.685], [-12.416, 2.548, 7.168], [-10.956, 7.644, 7.168], [-9.495, 3.567, 7.168], [-2.191, 1.529, 7.168], [-0.73, 6.625, 7.168], [-5.113, 0.51, 7.168], [-3.652, 5.606, 7.168], [-8.034, 8.664, 7.168], [-6.573, 4.586, 7.168], [-11.686, 0.51, 7.0], [-10.225, 5.606, 7.0], [-8.764, 1.529, 7.0], [-1.461, 8.664, 7.0], [-13.147, 4.586, 7.0], [-4.382, 7.644, 7.0], [-2.922, 3.567, 7.0], [-7.304, 6.625, 7.0], [-5.843, 2.548, 7.0]]}, "structure_after_dft": {"cell_A": [[0.0, 9.173, 0.0], [-13.147, 0.0, 0.0], [0.0, 0.0, 26.713]], "symbols": ["P", "P", "P", "P", "P", "P", "P", "P", "P", "P", "P", "P", "P", "P", "P", "P", "P", "P", "P", "P", "P", "P", "P", "P", "P", "P", "P", "P", "P", "P", "P", "P", "Ta", "Ta", "Ta", "Ta", "Ta", "Ta", "Ta", "Ta", "Ta", "N", "N", "N", "N", "N", "N", "N", "N", "N", "Ta", "Ta", "Ta", "Ta", "Ta", "Ta", "Ta", "Ta", "Ta", "N", "N", "N", "N", "N", "N", "N", "N", "N", "Ta", "Ta", "Ta", "Ta", "Ta", "Ta", "Ta", "Ta", "Ta", "N", "N", "N", "N", "N", "N", "N", "N", "N", "Ta", "Ta", "Ta", "Ta", "Ta", "Ta", "Ta", "Ta", "Ta", "N", "N", "N", "N", "N", "N", "N", "N", "N", "Ta", "Ta", "Ta", "Ta", "Ta", "Ta", "Ta", "Ta", "Ta", "N", "N", "N", "N", "N", "N", "N", "N", "N", "Ta", "Ta", "Ta", "Ta", "Ta", "Ta", "Ta", "Ta", "Ta", "N", "N", "N", "N", "N", "N", "N", "N", "N"], "positions_A": [[-22.309, 4.975, 19.471], [-20.625, 6.389, 19.33], [-20.459, 6.952, 17.086], [-22.437, 9.057, 17.254], [-22.392, 9.666, 19.345], [-20.713, 11.087, 19.342], [-20.661, 12.005, 17.275], [-22.4, 13.449, 17.355], [-19.029, 4.922, 19.792], [-17.343, 6.354, 19.702], [-17.478, 7.262, 17.19], [-19.124, 8.722, 17.321], [-19.139, 9.526, 19.46], [-17.419, 10.901, 19.367], [-17.539, 11.923, 17.351], [-19.026, 13.46, 17.655], [-15.794, 4.91, 19.629], [-14.092, 6.329, 19.689], [-14.076, 7.032, 17.59], [-15.642, 8.497, 17.277], [-15.774, 9.46, 19.332], [-14.129, 10.916, 19.475], [-14.142, 11.743, 17.353], [-15.747, 13.212, 17.256], [-12.428, 4.917, 19.328], [-10.815, 6.43, 19.401], [-10.588, 7.239, 17.324], [-12.464, 8.552, 17.211], [-12.438, 9.508, 19.284], [-10.909, 11.103, 19.403], [-10.779, 11.752, 17.272], [-12.523, 13.303, 17.134], [-2.881, 8.036, 14.779], [-1.55, 4.256, 14.836], [0.116, -0.148, 14.821], [-5.758, 6.93, 14.827], [-4.434, 3.156, 14.823], [-9.108, 6.034, 15.434], [-7.4, 2.179, 14.85], [-11.796, 5.169, 14.931], [-10.166, 1.106, 15.236], [-2.203, 6.13, 14.976], [-0.687, 2.058, 14.713], [-12.437, 7.056, 14.986], [-5.113, 5.056, 14.988], [-3.663, 0.996, 14.748], [-8.059, 4.344, 14.903], [-6.621, -0.049, 14.727], [-10.969, 3.052, 14.7], [-9.498, 8.085, 14.763], [-2.166, 1.518, 13.559], [-0.75, 6.667, 13.473], [-12.386, 2.482, 13.401], [-5.188, 0.558, 13.556], [-3.675, 5.612, 13.472], [-8.094, 8.65, 13.461], [-6.585, 4.529, 13.481], [-11.016, 7.612, 13.434], [-9.392, 3.554, 13.495], [-1.456, 8.721, 13.23], [0.035, 4.579, 13.255], [-11.582, 0.542, 13.353], [-4.411, 7.707, 13.246], [-2.919, 3.528, 13.264], [-7.302, 6.638, 13.278], [-5.834, 2.509, 13.247], [-10.206, 5.593, 13.324], [-8.855, 1.451, 13.344], [-1.461, 4.077, 11.617], [0.0, 0.0, 11.617], [-11.686, 5.096, 11.617], [-4.382, 3.058, 11.617], [-2.922, 8.154, 11.617], [-7.304, 2.038, 11.617], [-5.843, 7.135, 11.617], [-10.225, 1.019, 11.617], [-8.764, 6.115, 11.617], [-0.73, 2.038, 11.854], [-12.416, 7.135, 11.854], [-10.956, 3.058, 11.854], [-3.652, 1.019, 11.854], [-2.191, 6.115, 11.854], [-6.573, 0.0, 11.854], [-5.113, 5.096, 11.854], [-9.495, 8.154, 11.854], [-8.034, 4.077, 11.854], [-0.73, 6.625, 10.316], [-12.416, 2.548, 10.316], [-10.956, 7.644, 10.316], [-3.652, 5.606, 10.316], [-2.191, 1.529, 10.316], [-6.573, 4.586, 10.316], [-5.113, 0.51, 10.316], [-9.495, 3.567, 10.316], [-8.034, 8.664, 10.316], [-13.147, 4.586, 10.025], [-11.686, 0.51, 10.025], [-10.225, 5.606, 10.025], [-2.922, 3.567, 10.025], [-1.461, 8.664, 10.025], [-5.843, 2.548, 10.025], [-4.382, 7.644, 10.025], [-8.764, 1.529, 10.025], [-7.304, 6.625, 10.025], [0.0, 9.173, 8.378], [-11.686, 5.096, 8.378], [-10.225, 1.019, 8.378], [-2.922, 8.154, 8.378], [-1.461, 4.077, 8.378], [-5.843, 7.135, 8.378], [-4.382, 3.058, 8.378], [-8.764, 6.115, 8.378], [-7.304, 2.038, 8.378], [-12.416, 7.135, 8.702], [-10.956, 3.058, 8.702], [-9.495, 8.154, 8.702], [-2.191, 6.115, 8.702], [-0.73, 2.038, 8.702], [-5.113, 5.096, 8.702], [-3.652, 1.019, 8.702], [-8.034, 4.077, 8.702], [-6.573, 0.0, 8.702], [-12.416, 2.548, 7.187], [-10.956, 7.644, 7.187], [-9.495, 3.567, 7.187], [-2.191, 1.529, 7.187], [-0.73, 6.625, 7.187], [-5.113, 0.51, 7.187], [-3.652, 5.606, 7.187], [-8.034, 8.664, 7.187], [-6.573, 4.586, 7.187], [-11.686, 0.51, 6.94], [-10.225, 5.606, 6.94], [-8.764, 1.529, 6.94], [-1.461, 8.664, 6.94], [-13.147, 4.586, 6.94], [-4.382, 7.644, 6.94], [-2.922, 3.567, 6.94], [-7.304, 6.625, 6.94], [-5.843, 2.548, 6.94]]}}, {"contact_thickness": "7 planes", "contact_strains": [-0.0011, -0.0143], "area_A2": 120.59, "weight": 0.5, "values": {"electron_barrier_eV": 0.596, "hole_barrier_eV": 0.922, "work_function_of_slab_underside_eV": 4.559, "vacuum_level_change_on_adding_sheet_eV": -0.007, "rigid_work_of_separation_J_per_m2": 2.629, "spacing_between_outer_planes_A": 2.41}, "largest_force_eV_per_A": 0.037, "structure_from_learned_potential": {"cell_A": [[0.0, 9.173, 0.0], [-13.147, 0.0, 0.0], [0.0, 0.0, 28.283]], "symbols": ["P", "P", "P", "P", "P", "P", "P", "P", "P", "P", "P", "P", "P", "P", "P", "P", "P", "P", "P", "P", "P", "P", "P", "P", "P", "P", "P", "P", "P", "P", "P", "P", "Ta", "Ta", "Ta", "Ta", "Ta", "Ta", "Ta", "Ta", "Ta", "N", "N", "N", "N", "N", "N", "N", "N", "N", "Ta", "Ta", "Ta", "Ta", "Ta", "Ta", "Ta", "Ta", "Ta", "N", "N", "N", "N", "N", "N", "N", "N", "N", "Ta", "Ta", "Ta", "Ta", "Ta", "Ta", "Ta", "Ta", "Ta", "N", "N", "N", "N", "N", "N", "N", "N", "N", "Ta", "Ta", "Ta", "Ta", "Ta", "Ta", "Ta", "Ta", "Ta", "N", "N", "N", "N", "N", "N", "N", "N", "N", "Ta", "Ta", "Ta", "Ta", "Ta", "Ta", "Ta", "Ta", "Ta", "N", "N", "N", "N", "N", "N", "N", "N", "N", "Ta", "Ta", "Ta", "Ta", "Ta", "Ta", "Ta", "Ta", "Ta", "N", "N", "N", "N", "N", "N", "N", "N", "N", "Ta", "Ta", "Ta", "Ta", "Ta", "Ta", "Ta", "Ta", "Ta", "N", "N", "N", "N", "N", "N", "N", "N", "N"], "positions_A": [[-22.376, 9.732, 20.979], [-20.677, 11.116, 20.983], [-20.608, 11.977, 18.877], [-22.338, 13.439, 18.94], [-22.257, 14.156, 21.046], [-20.584, 15.561, 20.843], [-20.416, 16.08, 18.637], [-22.385, 18.303, 18.881], [-19.121, 9.544, 21.141], [-17.39, 10.894, 20.983], [-17.473, 11.913, 18.896], [-18.983, 13.429, 19.175], [-18.96, 14.125, 21.283], [-17.329, 15.564, 20.96], [-17.545, 16.587, 18.734], [-19.217, 17.984, 19.002], [-15.744, 9.498, 20.942], [-14.098, 10.938, 21.152], [-14.036, 11.7, 19.032], [-15.651, 13.131, 18.776], [-15.728, 14.122, 20.966], [-14.045, 15.521, 21.173], [-14.034, 16.232, 19.093], [-15.621, 17.697, 18.82], [-12.394, 9.554, 20.926], [-10.897, 11.162, 21.036], [-10.764, 11.795, 18.893], [-12.479, 13.322, 18.687], [-12.354, 14.146, 20.833], [-10.734, 15.639, 20.992], [-10.516, 16.491, 18.94], [-12.413, 17.764, 18.822], [-2.92, 8.138, 16.339], [-1.54, 4.224, 16.379], [0.121, -0.104, 16.408], [-5.765, 6.975, 16.452], [-4.391, 3.049, 16.337], [-9.05, 6.042, 17.05], [-7.353, 2.122, 16.396], [-11.794, 5.148, 16.414], [-10.217, 1.124, 16.851], [-2.205, 6.164, 16.467], [-0.711, 2.018, 16.324], [-12.434, 7.089, 16.525], [-5.102, 5.052, 16.472], [-3.662, 1.001, 16.384], [-8.086, 4.284, 16.416], [-6.592, -0.019, 16.336], [-10.951, 3.026, 16.3], [-9.466, 8.052, 16.319], [-2.179, 1.513, 15.063], [-0.722, 6.623, 15.025], [-12.425, 2.507, 15.006], [-5.149, 0.528, 15.051], [-3.658, 5.604, 15.037], [-8.056, 8.657, 15.054], [-6.597, 4.564, 15.044], [-10.972, 7.595, 15.032], [-9.44, 3.544, 15.034], [-1.436, 8.678, 14.798], [0.012, 4.556, 14.778], [-11.644, 0.506, 14.859], [-4.423, 7.652, 14.786], [-2.891, 3.558, 14.8], [-7.245, 6.65, 14.791], [-5.854, 2.533, 14.8], [-10.209, 5.58, 14.836], [-8.832, 1.475, 14.896], [-1.461, 4.077, 13.166], [0.0, 0.0, 13.166], [-11.686, 5.096, 13.166], [-4.382, 3.058, 13.166], [-2.922, 8.154, 13.166], [-7.304, 2.038, 13.166], [-5.843, 7.135, 13.166], [-10.225, 1.019, 13.166], [-8.764, 6.115, 13.166], [-0.73, 2.038, 13.462], [-12.416, 7.135, 13.462], [-10.956, 3.058, 13.462], [-3.652, 1.019, 13.462], [-2.191, 6.115, 13.462], [-6.573, 0.0, 13.462], [-5.113, 5.096, 13.462], [-9.495, 8.154, 13.462], [-8.034, 4.077, 13.462], [-0.73, 6.625, 11.902], [-12.416, 2.548, 11.902], [-10.956, 7.644, 11.902], [-3.652, 5.606, 11.902], [-2.191, 1.529, 11.902], [-6.573, 4.586, 11.902], [-5.113, 0.51, 11.902], [-9.495, 3.567, 11.902], [-8.034, 8.664, 11.902], [-13.147, 4.586, 11.553], [-11.686, 0.51, 11.553], [-10.225, 5.606, 11.553], [-2.922, 3.567, 11.553], [-1.461, 8.664, 11.553], [-5.843, 2.548, 11.553], [-4.382, 7.644, 11.553], [-8.764, 1.529, 11.553], [-7.304, 6.625, 11.553], [0.0, 9.173, 10.046], [-11.686, 5.096, 10.046], [-10.225, 1.019, 10.046], [-2.922, 8.154, 10.046], [-1.461, 4.077, 10.046], [-5.843, 7.135, 10.046], [-4.382, 3.058, 10.046], [-8.764, 6.115, 10.046], [-7.304, 2.038, 10.046], [-12.416, 7.135, 10.199], [-10.956, 3.058, 10.199], [-9.495, 8.154, 10.199], [-2.191, 6.115, 10.199], [-0.73, 2.038, 10.199], [-5.113, 5.096, 10.199], [-3.652, 1.019, 10.199], [-8.034, 4.077, 10.199], [-6.573, 0.0, 10.199], [-12.416, 2.548, 8.461], [-10.956, 7.644, 8.461], [-9.495, 3.567, 8.461], [-2.191, 1.529, 8.461], [-0.73, 6.625, 8.461], [-5.113, 0.51, 8.461], [-3.652, 5.606, 8.461], [-8.034, 8.664, 8.461], [-6.573, 4.586, 8.461], [-11.686, 0.51, 8.556], [-10.225, 5.606, 8.556], [-8.764, 1.529, 8.556], [-1.461, 8.664, 8.556], [-13.147, 4.586, 8.556], [-4.382, 7.644, 8.556], [-2.922, 3.567, 8.556], [-7.304, 6.625, 8.556], [-5.843, 2.548, 8.556], [-11.686, 5.096, 7.128], [-10.225, 1.019, 7.128], [-8.764, 6.115, 7.128], [-1.461, 4.077, 7.128], [-13.147, 9.173, 7.128], [-4.382, 3.058, 7.128], [-2.922, 8.154, 7.128], [-7.304, 2.038, 7.128], [-5.843, 7.135, 7.128], [-10.956, 3.058, 7.0], [-9.495, 8.154, 7.0], [-8.034, 4.077, 7.0], [-0.73, 2.038, 7.0], [-12.416, 7.135, 7.0], [-3.652, 1.019, 7.0], [-2.191, 6.115, 7.0], [-6.573, 9.173, 7.0], [-5.113, 5.096, 7.0]]}, "structure_after_dft": {"cell_A": [[0.0, 9.173, 0.0], [-13.147, 0.0, 0.0], [0.0, 0.0, 28.283]], "symbols": ["P", "P", "P", "P", "P", "P", "P", "P", "P", "P", "P", "P", "P", "P", "P", "P", "P", "P", "P", "P", "P", "P", "P", "P", "P", "P", "P", "P", "P", "P", "P", "P", "Ta", "Ta", "Ta", "Ta", "Ta", "Ta", "Ta", "Ta", "Ta", "N", "N", "N", "N", "N", "N", "N", "N", "N", "Ta", "Ta", "Ta", "Ta", "Ta", "Ta", "Ta", "Ta", "Ta", "N", "N", "N", "N", "N", "N", "N", "N", "N", "Ta", "Ta", "Ta", "Ta", "Ta", "Ta", "Ta", "Ta", "Ta", "N", "N", "N", "N", "N", "N", "N", "N", "N", "Ta", "Ta", "Ta", "Ta", "Ta", "Ta", "Ta", "Ta", "Ta", "N", "N", "N", "N", "N", "N", "N", "N", "N", "Ta", "Ta", "Ta", "Ta", "Ta", "Ta", "Ta", "Ta", "Ta", "N", "N", "N", "N", "N", "N", "N", "N", "N", "Ta", "Ta", "Ta", "Ta", "Ta", "Ta", "Ta", "Ta", "Ta", "N", "N", "N", "N", "N", "N", "N", "N", "N", "Ta", "Ta", "Ta", "Ta", "Ta", "Ta", "Ta", "Ta", "Ta", "N", "N", "N", "N", "N", "N", "N", "N", "N"], "positions_A": [[-22.385, 9.657, 20.873], [-20.712, 11.082, 20.902], [-20.65, 12.002, 18.838], [-22.407, 13.428, 18.92], [-22.314, 14.119, 21.036], [-20.628, 15.534, 20.894], [-20.47, 16.105, 18.661], [-22.437, 18.238, 18.779], [-19.145, 9.516, 21.034], [-17.422, 10.887, 20.932], [-17.551, 11.902, 18.912], [-19.019, 13.458, 19.214], [-19.029, 14.069, 21.358], [-17.343, 15.503, 21.311], [-17.48, 16.449, 18.745], [-19.143, 17.882, 18.895], [-15.776, 9.448, 20.899], [-14.13, 10.906, 21.046], [-14.15, 11.732, 18.922], [-15.757, 13.196, 18.819], [-15.801, 14.062, 21.214], [-14.094, 15.481, 21.269], [-14.08, 16.185, 19.171], [-15.624, 17.674, 18.844], [-12.441, 9.495, 20.858], [-10.908, 11.085, 20.951], [-10.79, 11.73, 18.823], [-12.533, 13.288, 18.697], [-12.43, 14.074, 20.886], [-10.811, 15.584, 20.97], [-10.582, 16.41, 18.903], [-12.469, 17.7, 18.798], [-2.9, 8.04, 16.38], [-1.555, 4.263, 16.418], [0.113, -0.156, 16.418], [-5.716, 6.968, 16.42], [-4.429, 3.154, 16.396], [-9.133, 6.037, 17.005], [-7.369, 2.16, 16.411], [-11.803, 5.154, 16.479], [-10.21, 1.084, 16.756], [-2.214, 6.136, 16.565], [-0.709, 2.036, 16.285], [-12.457, 7.049, 16.553], [-5.103, 5.075, 16.541], [-3.652, 0.997, 16.33], [-8.061, 4.364, 16.461], [-6.602, -0.042, 16.302], [-10.972, 3.059, 16.266], [-9.48, 8.072, 16.312], [-2.177, 1.516, 15.105], [-0.773, 6.636, 15.037], [-12.404, 2.484, 15.005], [-5.166, 0.571, 15.109], [-3.661, 5.624, 15.032], [-8.065, 8.666, 15.035], [-6.578, 4.526, 15.069], [-11.024, 7.614, 15.046], [-9.39, 3.545, 15.093], [-1.46, 8.7, 14.796], [0.025, 4.564, 14.792], [-11.616, 0.529, 14.882], [-4.394, 7.707, 14.776], [-2.915, 3.539, 14.821], [-7.263, 6.649, 14.818], [-5.828, 2.524, 14.796], [-10.216, 5.592, 14.862], [-8.854, 1.458, 14.905], [-1.461, 4.077, 13.165], [0.0, 0.0, 13.165], [-11.686, 5.096, 13.165], [-4.382, 3.058, 13.165], [-2.922, 8.154, 13.165], [-7.304, 2.038, 13.165], [-5.843, 7.135, 13.165], [-10.225, 1.019, 13.165], [-8.764, 6.115, 13.165], [-0.73, 2.038, 13.445], [-12.416, 7.135, 13.445], [-10.956, 3.058, 13.445], [-3.652, 1.019, 13.445], [-2.191, 6.115, 13.445], [-6.573, 0.0, 13.445], [-5.113, 5.096, 13.445], [-9.495, 8.154, 13.445], [-8.034, 4.077, 13.445], [-0.73, 6.625, 11.872], [-12.416, 2.548, 11.872], [-10.956, 7.644, 11.872], [-3.652, 5.606, 11.872], [-2.191, 1.529, 11.872], [-6.573, 4.586, 11.872], [-5.113, 0.51, 11.872], [-9.495, 3.567, 11.872], [-8.034, 8.664, 11.872], [-13.147, 4.586, 11.546], [-11.686, 0.51, 11.546], [-10.225, 5.606, 11.546], [-2.922, 3.567, 11.546], [-1.461, 8.664, 11.546], [-5.843, 2.548, 11.546], [-4.382, 7.644, 11.546], [-8.764, 1.529, 11.546], [-7.304, 6.625, 11.546], [0.0, 9.173, 10.016], [-11.686, 5.096, 10.016], [-10.225, 1.019, 10.016], [-2.922, 8.154, 10.016], [-1.461, 4.077, 10.016], [-5.843, 7.135, 10.016], [-4.382, 3.058, 10.016], [-8.764, 6.115, 10.016], [-7.304, 2.038, 10.016], [-12.416, 7.135, 10.237], [-10.956, 3.058, 10.237], [-9.495, 8.154, 10.237], [-2.191, 6.115, 10.237], [-0.73, 2.038, 10.237], [-5.113, 5.096, 10.237], [-3.652, 1.019, 10.237], [-8.034, 4.077, 10.237], [-6.573, 0.0, 10.237], [-12.416, 2.548, 8.538], [-10.956, 7.644, 8.538], [-9.495, 3.567, 8.538], [-2.191, 1.529, 8.538], [-0.73, 6.625, 8.538], [-5.113, 0.51, 8.538], [-3.652, 5.606, 8.538], [-8.034, 8.664, 8.538], [-6.573, 4.586, 8.538], [-11.686, 0.51, 8.497], [-10.225, 5.606, 8.497], [-8.764, 1.529, 8.497], [-1.461, 8.664, 8.497], [-13.147, 4.586, 8.497], [-4.382, 7.644, 8.497], [-2.922, 3.567, 8.497], [-7.304, 6.625, 8.497], [-5.843, 2.548, 8.497], [-11.686, 5.096, 7.13], [-10.225, 1.019, 7.13], [-8.764, 6.115, 7.13], [-1.461, 4.077, 7.13], [-13.147, 9.173, 7.13], [-4.382, 3.058, 7.13], [-2.922, 8.154, 7.13], [-7.304, 2.038, 7.13], [-5.843, 7.135, 7.13], [-10.956, 3.058, 7.029], [-9.495, 8.154, 7.029], [-8.034, 4.077, 7.029], [-0.73, 2.038, 7.029], [-12.416, 7.135, 7.029], [-3.652, 1.019, 7.029], [-2.191, 6.115, 7.029], [-6.573, 9.173, 7.029], [-5.113, 5.096, 7.029]]}}], "notes_on_the_results": {"notes": ["in the first cell, the contact's top atoms have rearranged, by up to 0.58 Å over the learned potential's relaxation and DFT's, while the slab's underside was held flat, so the barriers and the step in the vacuum level include any change that this makes in the contact", "in the first cell, the atoms of the sheet's lowest plane lie from 2.19 to 2.76 Å over the contact's top plane, and the barriers are means over places that differ by up to 0.51 eV", "in the second cell, the contact's top atoms have rearranged, by up to 0.59 Å over the learned potential's relaxation and DFT's, while the slab's underside was held flat, so the barriers and the step in the vacuum level include any change that this makes in the contact", "in the second cell, the atoms of the sheet's lowest plane lie from 2.20 to 2.75 Å over the contact's top plane, and the barriers are means over places that differ by up to 0.58 eV", "a bond in the sheet has changed by over 10%, so the barriers only say where the free sheet's edges would lie"]}, "run_times": ["starting structure from the learned potential PET-MAD, 2 runs (140 to 158 atoms): 155 to 162 s each on 16 vCPUs (AMD EPYC).", "r²SCAN+rVV10 relaxation in our DFT code, 2 runs (140 to 158 atoms): 760 to 790 s each on 60 vCPUs (AMD EPYC).", "r²SCAN+rVV10 single point in our DFT code, 2 runs (140 to 158 atoms): 107 to 159 s each on 60 vCPUs (AMD EPYC).", "r²SCAN+rVV10 single points on the whole and its two parts in our DFT code, 2 runs (140 to 158 atoms): 158 to 228 s each on 60 vCPUs (AMD EPYC)."]}